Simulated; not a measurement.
{"formula": "Ca3Au8Sn3", "space_group": "C2/m", "property": "electric field gradients and quadrupole couplings", "method": {"name": "r²SCAN", "program": "dft", "known_error": "These runs use's own PAW data, which differ from the ground state's."}, "notes": ["The gradients are for atoms at rest. Vzz is the tensor's principal value of largest size. A coupling is the size of eQVzz/h, for the isotope's tabulated quadrupole moment Q (Stone, IAEA, INDC(NDS)-0833, 2021). A site's number counts its element's sites in the structure's order.", "Spin–orbit coupling is left out, which can move the gradients at and beside Au and Sn. In our tests it moved some heavy elements' by next to nothing, and Bi's in Bi₂Se₃ by over half."], "caution": "Some of these results are doubtful; see the notes after them.", "structure": {"cell": {"a": 16.738, "b": 4.661, "c": 9.642, "beta": 124.63}, "sites": [["Ca", "2a", 0, 0, 0], ["Ca", "4i", 0.2989, 0, 0.27], ["Au", "4i", 0.1295, 0, 0.8546], ["Au", "4i", 0.1349, 0, 0.4188], ["Au", "4i", 0.3423, 0, 0.9714], ["Au", "4i", 0.4981, 0, 0.681], ["Sn", "2c", 0, 0, 0.5], ["Sn", "4i", 0.3304, 0, 0.6854]], "relaxed_in": "r²SCAN", "starting_structure": "a calculated one from the Alexandria database"}, "values": {"sites": {"Ca1": {"Vzz_1e21_V_per_m2": 1.36, "asymmetry": 0.76, "isotope": "43Ca", "quadrupole_coupling_size_MHz": 1.34, "highest_NQR_line_MHz": 0.27}, "Ca2": {"Vzz_1e21_V_per_m2": 0.47, "asymmetry": 0.82, "isotope": "43Ca", "quadrupole_coupling_size_MHz": 0.463, "highest_NQR_line_MHz": 0.092}, "Au1": {"Vzz_1e21_V_per_m2": 20.3, "asymmetry": 0.65, "Vzz_axis": "at 73° to its shortest bond (to Au)", "isotope": "197Au", "quadrupole_coupling_size_MHz": 268, "highest_NQR_line_MHz": 143}, "Au2": {"Vzz_1e21_V_per_m2": -8.21, "asymmetry": 0.92, "Vzz_axis": "along b", "isotope": "197Au", "quadrupole_coupling_size_MHz": 109, "highest_NQR_line_MHz": 61.6}, "Au3": {"Vzz_1e21_V_per_m2": 17.6, "asymmetry": 0.47, "Vzz_axis": "at 74° to its shortest bond (to Sn)", "isotope": "197Au", "quadrupole_coupling_size_MHz": 233, "highest_NQR_line_MHz": 121}, "Au4": {"Vzz_1e21_V_per_m2": 12.7, "asymmetry": 0.46, "Vzz_axis": "at 50° to its shortest bond (to Sn)", "isotope": "197Au", "quadrupole_coupling_size_MHz": 167, "highest_NQR_line_MHz": 86.7}, "Sn1": {"Vzz_1e21_V_per_m2": -7.52, "asymmetry": 0.04}, "Sn2": {"Vzz_1e21_V_per_m2": 8.67, "asymmetry": 0.29}}}, "ground_state": {"method": "r²SCAN", "program": "dft", "energy_above_hull_meV_per_atom": 13, "magnetic_order": "none"}, "notes_on_the_results": {"notes": ["At Au2, a coarser mesh of k-points changes the gradient by 6%.", "By Löwdin's projections in the DFT code, Au1's d orbitals hold 9.73 electrons, and dxy + dx²−y² − (dxz + dyz)/2 − dz² is −0.03, with z along the axis of Vzz; Au3's d orbitals hold 9.70 electrons, and dxy + dx²−y² − (dxz + dyz)/2 − dz² is −0.04, with z along the axis of Vzz; Au4's d orbitals hold 9.71 electrons, and dxy + dx²−y² − (dxz + dyz)/2 − dz² is −0.01, with z along the axis of Vzz. These counts move charge from anions to cations, so they compare only between sites with like neighbours, and to about 0.03 electron. A positive imbalance makes Vzz more positive, but uneven p orbitals, which aren't counted, often outweigh it.", "The gradient at Au1, Au2, Au3 and Au4 is less sure than the known error says. Those of linear gold(I) were 11 to 38% too small, and those of square-planar gold(III) up to 1.9 mm/s off, most of all where the measured one is near zero.", "At Ca1, Ca2, Sn1 and Sn2, a coarser mesh of k-points may change the gradient by up to a quarter, or by 0.04 × 10²¹ V/m² where it is small.", "Where the asymmetry is near 1, Vzz's sign and axis say little.", "The remaining notes are on the crystal's structure and ground state.", "Another structure of this formula, one built by analogy with a form of Sr₃Au₈Sn₃, in space group Pnnm, lies 7 meV per atom below the crystal."]}, "run_times": {"this_property": ["r²SCAN single point with electric field gradients (14 atoms, 675 k-points): 1.8 min on 16 vCPUs (Intel Xeon).", "r²SCAN single point with electric field gradients on a coarser k-mesh as a check (14 atoms, 288 k-points): 3.6 min on 4 vCPUs (Intel Xeon).", "r²SCAN single point (14 atoms, 288 k-points): 32 s on 16 vCPUs (AMD EPYC).", "Together these used 51 vCPU-minutes."]}}